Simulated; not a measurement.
{"series": "Knocking atoms off bare TiN(100), then modified (N replaced by 2 O: 4 in the cell, or 5.6 per nm²), along the normal", "what_changes": "the kicked atoms", "about": "These values are gathered from the members' own records, and the series may have further members that aren't given here. A pair of members is compared in the methods that have both. The methods disagree on it if two put it in opposite orders, each by more than any stated margin, and it's otherwise too close to tell if one is within that margin. Signs are counted likewise. A percentage is null where the mean size is within the margin. Agreement between methods doesn't show that they're right.", "quantities": [{"quantity": "the least kick that takes it off, in eV", "methods_and_checks": ["Molecular dynamics in r²SCAN in VASP, on few k-points, with each threshold found to within 3%. Where surfaces are compared, each has one site, chosen for its few bonds to the host, and beside a foreign atom if any is. It needn't be the easiest site. A group's atoms all get the same velocity, and the threshold for a recoil of just one of them could be quite different. A sample was searched again in other functionals. Three thresholds in r²SCAN were checked against electron-beam damage. A threshold's largest part is the energy to free an atom, which was checked by 24 elements' cohesive energies, without zero-point or spin–orbit terms. In r²SCAN those are a mean of 0.36 eV (6%) off, and the differences between elements 0.51 eV (25%), of which 94% have the right sign. The three thresholds meet the marks that were set beforehand, and those differences miss theirs, of 20%. Neither check has a surface of this sort, so it's unchecked."], "members": [{"member": "O from atom 62, with 2 bonds to Ti", "note": "After a weaker kick it comes back while moving fast sideways, and might then bounce off.", "r²SCAN": 11.5}, {"member": "O from atom 67, with 4 bonds to Ti", "r²SCAN": 10.6}, {"member": "Ti from atom 53, with 5 bonds to N and O", "r²SCAN": 14.4}, {"member": "TiO from atom 40, with 6 bonds to N, O and Ti", "note": "It probably has to squeeze past another atom.", "r²SCAN": 13.6}, {"member": "TiO from atom 53, with 5 bonds to N, O and Ti", "r²SCAN": 13.1}, {"member": "TiO₄ from atom 53, with 5 bonds to N and Ti", "note": "TiO₃ leaves.", "r²SCAN": 22.9}]}, {"quantity": "the frozen removal energy, in eV", "methods_and_checks": ["In VASP, on few k-points. The energy to take the kicked atoms far away with every atom frozen, theirs and the slab's, as single points on the r²SCAN structure. The slab and the free atoms are each neutral, and each the lowest that a few starting spins led to. The other methods start from r²SCAN's electronic states, and only rVV10 has long-range dispersion. Nothing relaxes, so it's more than a desorption energy. It can't be measured."], "members": [{"member": "O from atom 62, with 2 bonds to Ti", "r²SCAN": 8.31, "r²SCAN+rVV10": 8.38, "PBEsol": 8.67, "RPBE": 7.77}, {"member": "O from atom 67, with 4 bonds to Ti", "r²SCAN": 8.64, "r²SCAN+rVV10": 8.75, "PBEsol": 9.04, "RPBE": 7.97}, {"member": "Ti from atom 53, with 5 bonds to N and O", "r²SCAN": 15.33, "r²SCAN+rVV10": 15.57, "PBEsol": 16.1, "RPBE": 14.07}, {"member": "TiO from atom 40, with 6 bonds to N, O and Ti", "r²SCAN": 9.21, "r²SCAN+rVV10": 9.57, "PBEsol": 9.69, "RPBE": 7.62}, {"member": "TiO from atom 53, with 5 bonds to N, O and Ti", "r²SCAN": 12.8, "r²SCAN+rVV10": 13.12, "PBEsol": 13.03, "RPBE": 10.95}, {"member": "TiO₄ from atom 53, with 5 bonds to N and Ti", "r²SCAN": 20.48, "r²SCAN+rVV10": 20.88, "PBEsol": 20.73, "RPBE": 18.23}], "agreement": {"margin": 0.1, "all methods": {"on_each_member's_sign": {"agree": 6, "disagree": 0}, "on_each_pair's_order": {"agree": 13, "disagree": 2}}, "r²SCAN+rVV10 against r²SCAN": {"on_each_member's_sign": {"agree": 6, "disagree": 0}, "on_each_pair's_order": {"agree": 15, "disagree": 0}, "mean_difference": 0.25, "mean_absolute_difference_as_percent_of_the_mean_size": 2.0, "mean_absolute_difference_in_changes_between_members_as_percent_of_their_mean_size": 2.9}, "PBEsol against r²SCAN": {"on_each_member's_sign": {"agree": 6, "disagree": 0}, "on_each_pair's_order": {"agree": 15, "disagree": 0}, "mean_difference": 0.415, "mean_absolute_difference_as_percent_of_the_mean_size": 3.3, "mean_absolute_difference_in_changes_between_members_as_percent_of_their_mean_size": 4.1}, "RPBE against r²SCAN": {"on_each_member's_sign": {"agree": 6, "disagree": 0}, "on_each_pair's_order": {"agree": 13, "disagree": 2}, "mean_difference": -1.36, "mean_absolute_difference_as_percent_of_the_mean_size": 10.9, "mean_absolute_difference_in_changes_between_members_as_percent_of_their_mean_size": 14.7}}}]}